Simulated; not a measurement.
{"subject": "A step of wet etching: the Si–O bond of Si(CH₃)₂(OH)–OSiH₃, attacked in water by OH⁻ with N(CH₃)₄⁺, with 3 further water molecules", "context": "The cluster is a free molecule that stands for one site of a low-k organosilicate, with no lattice to hold it. The etchant is met in concentrated TMAH. Clusters and etchants are crossed systematically, so this needn't be a workable etch, and one step's rate isn't a film's etch rate.", "cluster_smiles": "C[Si:1](C)(O)[O:2][SiH3]", "etchant_smiles": "[OH-:3].C[N+](C)(C)C", "numbered_atoms": "1 is the centre, 2 leaves it, and 3 or an atom like it attacks. Protons on N, O, S and halogens are free to move, so the names are of the starting forms.", "total_charge": 0, "method": {"search": "A learned potential (OrbMol-v2), with a correction for the solvent that we fitted to DFT, searched at random for the complexes, intermediates and saddles, with protons passing directly or by way of the other molecules. It kept only paths on which the named etchant breaks the named bond, though a water may bind the centre too, and which leave the cluster's other bonds whole. So an attack by another of the molecules, on another bond or on a capping group may be faster. Most of that search ran on a quicker network that we taught to copy the potential, which then refined the lowest. All structures are closed shells, so no path by way of radicals, or of the solid's own electrons and holes, was searched.", "structures_and_vibrations": "B3LYP-D4 in PySCF, in a C-PCM continuum of water with SMD's radii (but at least 2 Å for metals), then converged the lowest candidates, followed each saddle downhill to both its ends by relaxations in short steps, and gave the vibrations, by differences of its forces. Its basis is def2-SVP on H to F, and def2-TZVP on heavier atoms without the main groups' f functions, with diffuse functions on N, chalcogens and halogens. Every structure, vibration and energy here is from DFT or beyond. ", "energies": "Final energies are single points by PySCF, in the def2-TZVPD basis with density fitting, in SMD's continuum of water at 25 °C, with SMD18's radii for Br and I and at least 2 Å for each metal. Elements past Kr have def2's scalar-relativistic core potentials, and there is no other relativity, no spin–orbit coupling and no counterpoise correction. The second continuum is C-PCM, with 1.2 times the van der Waals radii (1.32 Å for H, and at least 2.4 Å for metals) and no surface tensions. The values in a vacuum are on the same structures. There most ions with two or more negative charges don't bind their last electrons, which only the basis holds in. CCSD(T) is a composite estimate of its basis limit in a vacuum, with ωB97M-V's solvation energy added: Hartree–Fock in quadruple zeta, MP2's correlation extrapolated from triple and quadruple zeta (both by PySCF), and Psi4's DLPNO-CCSD(T) less its local MP2 in triple zeta, with its normal cut-offs, but for a tight one on pairs and looser ones on triples. The bases are jun-cc-pV(n+d)Z for H, B to F and Al to Cl, cc-pwCVnZ for the d block, and aug-cc-pwCVnZ less its highest diffuse shell for the heavier p block, with core potentials from Cu on. The d block's outer cores and the heavier p block's d shells are correlated, and other cores are frozen. On 14 small reactions of ours, the local approximation was 0.014 eV (0.6% of their mean size) from canonical CCSD(T) on average, and at most 0.04 eV (3%), and bound every complex a little too weakly.", "charges_and_bond_orders": "Charges, Wiberg's bond orders (both in intrinsic atomic orbitals) and frontier levels are ωB97M-V's in SMD. Atoms are numbered by their lines in that point's own structure, and angles are in degrees.", "free_energies": "A free energy adds to each method's energy the zero-point and thermal terms of a rigid rotor and harmonic oscillator, with Grimme's free-rotor entropy for soft modes, at 1 mol/L. Each state is the lowest arrangement that was found for it, with no symmetry number or entropy of conformers, so values are for one bond. Changes of conformer and of hydrogen bonds, the moves of protons away from an intermediate's centre or within the reactants' and products' complexes, and a metal's uptake of water are all taken to be fast.", "barriers_and_rates": "The barrier is the largest rise in free energy along the path, from the separate reactants, their complex, or any intermediate that is reached before that rise's top. B3LYP-D4, with estimated thermal terms, judges which minima off the path are so reached. But where such a minimum seemed deep enough to raise the barrier, and its way in lay within about 30 kJ/mol of that top, ωB97M-V at 25 °C settles it for all methods. Every method's barrier is along the path that is lowest by ωB97M-V, which needn't be its own lowest. Rates are Eyring's, with no tunnelling or recrossing. The continuum is that of pure water at 25 °C at every temperature, which is a rough stand-in for a hot or concentrated bath, and its own entropy is counted in the energy. Bringing molecules together costs a gas's entropy here, so a barrier from the separate reactants probably grows too fast with temperature, by roughly 15 kJ/mol in 100 K, and these rates give no reliable activation energy."}, "known_errors": "These calculations missed their check against measurements, in every method. On 31 measured rates of molecules in water, ωB97M-V's barriers are 13 kJ/mol (17%) off on average, which is over a hundredfold in rate. It orders 49 of 53 clearly different pairs of molecules' rates rightly, but its differences are about as far off as the measured ones are large. Against 19 etch rates of Si, Ge and their compounds, each taken as one site's barrier, it's 27 kJ/mol (30%) off, and orders only 16 of 21 clear pairs rightly, so it doesn't predict selectivities. Its 22 activation energies are 30 kJ/mol (51%) too low on average. No molecule tested an oxidation, fluoride's attack on Si, or any bond of Si or Ge but Si–O, and nothing tested HfO₂, ZrO₂, a low-k film or any III–V compound but AlN. For Si–O bonds, ωB97M-V's barriers are 13 kJ/mol (19%) too high on average for four methylsiloxanes with H₃O⁺ and OH⁻, but 30 (30%) too low against six etch rates of silica. Water's own path also runs in such a bath, so a barrier above water's doesn't mean that this etchant slows the step. In our own tests, three new searches in place of the one, with an earlier and less thorough way of following them up, moved 102 barriers by 4 kJ/mol (6%) on average, 13 of them by over 10, and by at most 26. Converging and vibrating the structures again in a triple-zeta basis on every atom moved 21 smaller cases' barriers by 1.2 kJ/mol (1.4%) on average, and by at most 4. The forces leave out the grid's response. Adding it, on a finer grid, moved 34 structures' free energies by 0.3 kJ/mol on average (0.4% of a typical barrier), and by at most 3.", "separate_reactants": {"about": "The zero of every level is the cluster alone at 1 mol/L, and the etchant together with its waters at 1 mol/L, each in the continuum. That leaves out the coming together of C₄H₁₂N⁺ and OH⁻ from a dilute bath, whose free energy is +6 kJ/mol by ωB97M-V at 1 mol/L, from three waters round each.", "cluster": {"centre": "Si2", "centre's_charge": 1.73, "centre's_neighbours": [{"atoms": "Si2–O5", "group": "O(Si), which leaves", "length_ang": 1.656, "bond_order": 0.71, "charge": -1.01, "hydrogen_bonds_accepted": 0}, {"atoms": "Si2–C1", "group": "CH₃", "length_ang": 1.851, "bond_order": 0.82, "charge": -0.93, "angle_from_the_leaving_atom": 110}, {"atoms": "Si2–C3", "group": "CH₃", "length_ang": 1.852, "bond_order": 0.81, "charge": -0.93, "angle_from_the_leaving_atom": 107}, {"atoms": "Si2–O4", "group": "OH", "length_ang": 1.665, "bond_order": 0.75, "charge": -0.91, "hydrogen_bonds_accepted": 0, "angle_from_the_leaving_atom": 109}], "highest_filled_eV": -10.404, "lowest_empty_eV": 0.868}, "etchant_with_its_waters": {"molecules": "C₄H₁₂N⁺ + OH⁻ + 3 H₂O", "highest_filled_eV": -9.823}}, "mechanism": "associative: the centre takes a new group, and the bond breaks afterwards", "lowest_path_found": [{"point": "the reactants' complex", "molecules": "Si₂C₂H₉O₂⁻ + C₄H₁₂N⁺ + 4 H₂O", "free_energy_at_25_C_kJ_per_mol": {"ωB97M-V": -10.1, "PBE0-D3(BJ)": -11.4, "r²SCAN-D4": -11.6, "LC-ωPBE-D3(BJ)": -8.2, "ωB97M-V in C-PCM": -13.2}, "energy_without_thermal_terms_by_ωB97M-V_kJ_per_mol": -74.5, "centre": "Si2", "centre's_charge": 1.68, "centre's_neighbours": [{"atoms": "Si2–O5", "group": "O(Si), which leaves", "length_ang": 1.679, "bond_order": 0.66, "charge": -1.01, "hydrogen_bonds_accepted": 0}, {"atoms": "Si2–C1", "group": "CH₃", "length_ang": 1.87, "bond_order": 0.78, "charge": -0.93, "angle_from_the_leaving_atom": 106}, {"atoms": "Si2–C3", "group": "CH₃", "length_ang": 1.867, "bond_order": 0.78, "charge": -0.92, "angle_from_the_leaving_atom": 105}, {"atoms": "Si2–O4", "group": "O", "length_ang": 1.612, "bond_order": 0.91, "charge": -1.02, "hydrogen_bonds_accepted": 3, "angle_from_the_leaving_atom": 110}]}, {"point": "saddle 1", "what": "Between the two ends of its descents, Si2–O13 forms.", "unstable_mode_per_cm": "109i", "that_mode_mostly_changes": ["Si2–O13"], "free_energy_at_25_C_kJ_per_mol": {"ωB97M-V": 51.9, "PBE0-D3(BJ)": 58.4, "r²SCAN-D4": 52.2, "LC-ωPBE-D3(BJ)": 59.8, "ωB97M-V in C-PCM": 45.1}, "energy_without_thermal_terms_by_ωB97M-V_kJ_per_mol": -14.0, "centre": "Si2", "centre's_charge": 1.67, "centre's_neighbours": [{"atoms": "Si2–O5", "group": "O(Si), which leaves", "length_ang": 1.707, "bond_order": 0.63, "charge": -1.03, "hydrogen_bonds_accepted": 0}, {"atoms": "Si2–C1", "group": "CH₃", "length_ang": 1.871, "bond_order": 0.81, "charge": -0.9, "angle_from_the_leaving_atom": 103}, {"atoms": "Si2–C3", "group": "CH₃", "length_ang": 1.868, "bond_order": 0.81, "charge": -0.9, "angle_from_the_leaving_atom": 101}, {"atoms": "Si2–O4", "group": "OH", "length_ang": 1.676, "bond_order": 0.72, "charge": -0.9, "hydrogen_bonds_accepted": 0, "angle_from_the_leaving_atom": 96}, {"atoms": "Si2–O13", "group": "OH", "length_ang": 2.493, "bond_order": 0.16, "charge": -0.91, "hydrogen_bonds_accepted": 2, "angle_from_the_leaving_atom": 173}]}, {"point": "intermediate 1", "what": "an adduct", "molecules": "Si₂C₂H₁₁O₃⁻ + C₄H₁₂N⁺ + 3 H₂O", "free_energy_at_25_C_kJ_per_mol": {"ωB97M-V": 41.5, "PBE0-D3(BJ)": 50.0, "r²SCAN-D4": 46.0, "LC-ωPBE-D3(BJ)": 49.7, "ωB97M-V in C-PCM": 36.8}, "energy_without_thermal_terms_by_ωB97M-V_kJ_per_mol": -37.0, "centre": "Si2", "centre's_charge": 1.65, "centre's_neighbours": [{"atoms": "Si2–O5", "group": "O(Si), which leaves", "length_ang": 1.918, "bond_order": 0.41, "charge": -1.02, "hydrogen_bonds_accepted": 1}, {"atoms": "Si2–C1", "group": "CH₃", "length_ang": 1.885, "bond_order": 0.79, "charge": -0.9, "angle_from_the_leaving_atom": 92}, {"atoms": "Si2–C3", "group": "CH₃", "length_ang": 1.889, "bond_order": 0.78, "charge": -0.89, "angle_from_the_leaving_atom": 89}, {"atoms": "Si2–O4", "group": "OH", "length_ang": 1.81, "bond_order": 0.53, "charge": -0.91, "hydrogen_bonds_accepted": 1, "angle_from_the_leaving_atom": 170}, {"atoms": "Si2–O7", "group": "OH", "length_ang": 1.723, "bond_order": 0.66, "charge": -0.87, "hydrogen_bonds_accepted": 1, "angle_from_the_leaving_atom": 84}], "imaginary_modes_counted_as_real_per_cm": ["11i"]}, {"point": "saddle 2", "what": "Between the two ends of its descents, Si2–O5 breaks.", "unstable_mode_per_cm": "147i", "that_mode_mostly_changes": ["Si2–O5"], "free_energy_at_25_C_kJ_per_mol": {"ωB97M-V": 48.4, "PBE0-D3(BJ)": 56.9, "r²SCAN-D4": 52.9, "LC-ωPBE-D3(BJ)": 57.5, "ωB97M-V in C-PCM": 43.7}, "energy_without_thermal_terms_by_ωB97M-V_kJ_per_mol": -30.0, "centre": "Si2", "centre's_charge": 1.66, "centre's_neighbours": [{"atoms": "Si2–O5", "group": "O(Si), which leaves", "length_ang": 2.285, "bond_order": 0.22, "charge": -1.06, "hydrogen_bonds_accepted": 1}, {"atoms": "Si2–C1", "group": "CH₃", "length_ang": 1.872, "bond_order": 0.81, "charge": -0.9, "angle_from_the_leaving_atom": 87}, {"atoms": "Si2–C3", "group": "CH₃", "length_ang": 1.87, "bond_order": 0.81, "charge": -0.9, "angle_from_the_leaving_atom": 84}, {"atoms": "Si2–O4", "group": "OH", "length_ang": 1.741, "bond_order": 0.61, "charge": -0.9, "hydrogen_bonds_accepted": 1, "angle_from_the_leaving_atom": 169}, {"atoms": "Si2–O7", "group": "OH", "length_ang": 1.695, "bond_order": 0.69, "charge": -0.88, "hydrogen_bonds_accepted": 1, "angle_from_the_leaving_atom": 77}]}, {"point": "the products' complex", "molecules": "SiC₂H₈O₂ + C₄H₁₂N⁺ + SiH₃O⁻ + 3 H₂O", "free_energy_at_25_C_kJ_per_mol": {"ωB97M-V": -10.3, "PBE0-D3(BJ)": -14.1, "r²SCAN-D4": -15.2, "LC-ωPBE-D3(BJ)": -7.5, "ωB97M-V in C-PCM": -23.0}, "energy_without_thermal_terms_by_ωB97M-V_kJ_per_mol": -77.9, "centre": "Si2", "centre's_charge": 1.71, "centre's_neighbours": [{"atoms": "Si2–O5", "group": "O(Si), which leaves", "length_ang": 3.628, "bond_order": 0, "charge": -1.03, "hydrogen_bonds_accepted": 3}, {"atoms": "Si2–C1", "group": "CH₃", "length_ang": 1.863, "bond_order": 0.79, "charge": -0.93}, {"atoms": "Si2–C3", "group": "CH₃", "length_ang": 1.854, "bond_order": 0.82, "charge": -0.92}, {"atoms": "Si2–O4", "group": "OH", "length_ang": 1.653, "bond_order": 0.75, "charge": -0.91, "hydrogen_bonds_accepted": 1}, {"atoms": "Si2–O7", "group": "OH", "length_ang": 1.664, "bond_order": 0.75, "charge": -0.94, "hydrogen_bonds_accepted": 0}], "imaginary_modes_counted_as_real_per_cm": ["17i"]}], "barrier": {"at_25_C_kJ_per_mol": {"ωB97M-V": 62.1, "PBE0-D3(BJ)": 69.7, "r²SCAN-D4": 64.4, "LC-ωPBE-D3(BJ)": 68.0, "ωB97M-V in C-PCM": 58.3}, "range_over_the_methods_kJ_per_mol": 11.4, "that_range_as_percent_of_ωB97M-V's_barrier": 18, "by_ωB97M-V_it_runs": "from the reactants' complex to saddle 1", "its_parts_by_ωB97M-V_kJ_per_mol": {"energy_in_a_vacuum": 30.6, "the_continuum": 29.9, "zero_point_energy": -2.4, "thermal_enthalpy": -3.1, "minus_T_times_entropy": 7.0}, "the_same_rise_by_the_structures'_B3LYP-D4_kJ_per_mol": 75.0}, "rates": [{"celsius": 25, "barrier_by_ωB97M-V_kJ_per_mol": 62.1, "log10_of_the_rate_per_second_with_1_mol_per_L_of_etchant_with_its_parts_together": {"ωB97M-V": 1.9, "PBE0-D3(BJ)": 0.6, "r²SCAN-D4": 1.5, "LC-ωPBE-D3(BJ)": 0.9, "ωB97M-V in C-PCM": 2.6}}, {"celsius": 80, "barrier_by_ωB97M-V_kJ_per_mol": 63.2, "log10_of_the_rate_per_second_with_1_mol_per_L_of_etchant_with_its_parts_together": {"ωB97M-V": 3.5, "PBE0-D3(BJ)": 2.4, "r²SCAN-D4": 3.1, "LC-ωPBE-D3(BJ)": 2.4, "ωB97M-V in C-PCM": 4.1}}], "net_reaction": {"about": "That bond's reaction with the neutral reagent, between separate molecules in the continuum with no explicit water, each at 1 mol/L but for water, which is pure. Against eight measured equilibria, ωB97M-V's net reactions are 28 kJ/mol (109%) too favourable for the four in which HF replaces a borate's OH, and 6 (47%) off on average for the rest.", "smiles": "C[Si](C)(O)O[SiH3] + O >> C[Si](C)(O)O + O[SiH3]", "free_energy_at_25_C_kJ_per_mol": {"ωB97M-V": 6.8, "PBE0-D3(BJ)": 7.6, "r²SCAN-D4": 6.5, "LC-ωPBE-D3(BJ)": 8.9, "CCSD(T)": 8.8, "ωB97M-V in C-PCM": 7.4}, "energy_without_thermal_terms_by_ωB97M-V_kJ_per_mol": 20.9}, "starts_in_the_search": 9381, "series": ["Si–OSiH₃, with OH or CH₃ on the centre, in which what changes is the number of CH₃ groups on the centre", "Si(CH₃)₂(OH)–OSiH₃ with each etchant"], "structures_ang": {"the separate cluster": ["C 1.816 -0.367 -0.385", "Si -0.008 -0.113 -0.574", "C -0.929 -1.588 -1.212", "O -0.174 1.186 -1.602", "O -0.674 0.280 0.891", "Si -0.570 1.307 2.169", "H 2.277 -0.633 -1.350", "H 2.020 -1.183 0.328", "H 2.305 0.546 -0.009", "H -0.834 -2.437 -0.515", "H -0.529 -1.900 -2.190", "H -2.001 -1.363 -1.333", "H -1.065 1.419 -1.903", "H 0.836 1.416 2.635", "H -1.414 0.773 3.263", "H -1.056 2.657 1.786"], "the reactants' complex": ["C -0.240 3.990 -0.413", "Si 0.092 2.200 0.018", "C 1.284 2.077 1.449", "O -1.274 1.389 0.290", "O 0.910 1.539 -1.291", "Si 0.848 1.227 -2.890", "O -2.632 -0.018 -1.447", "C 2.476 -1.470 -0.336", "N 1.382 -2.354 0.182", "C 1.303 -2.229 1.673", "C 1.672 -3.777 -0.186", "C 0.074 -1.937 -0.422", "O -3.413 -1.641 0.714", "O -3.479 2.732 0.874", "O -1.663 -0.165 2.351", "H 0.694 4.530 -0.639", "H -0.740 4.506 0.423", "H -0.898 4.066 -1.296", "H 1.534 1.026 1.666", "H 0.841 2.513 2.360", "H 2.223 2.614 1.236", "H -3.205 -1.152 -0.114", "H 2.214 0.895 -3.365", "H 0.348 2.404 -3.648", "H -0.045 0.075 -3.178", "H -2.007 -0.468 -2.034", "H 2.522 -1.578 -1.426", "H 2.244 -0.435 -0.067", "H 3.423 -1.785 0.119", "H 0.496 -2.878 2.034", "H 2.265 -2.538 2.100", "H 1.090 -1.184 1.924", "H 0.865 -4.409 0.205", "H 2.632 -4.064 0.260", "H 1.720 -3.851 -1.279", "H -0.129 -0.900 -0.139", "H 0.150 -2.025 -1.512", "H -0.713 -2.595 -0.038", "H -2.059 0.540 -0.829", "H -2.845 -1.191 1.379", "H -3.712 3.237 0.081", "H -2.632 2.251 0.631", "H -1.472 0.463 1.581", "H -2.139 0.372 3.001"], "saddle 1": ["C -0.854 -3.645 -0.404", "Si -0.829 -1.779 -0.267", "C -2.137 -0.976 0.799", "O 0.679 -1.050 -0.341", "O -1.335 -1.287 -1.822", "Si -0.698 -1.195 -3.320", "O 2.461 -3.369 1.572", "C 0.157 2.277 0.778", "N -0.119 2.864 -0.574", "C -0.297 4.347 -0.450", "C 1.035 2.572 -1.486", "C -1.368 2.257 -1.137", "O 0.162 -2.307 1.959", "O 0.850 -0.162 3.176", "O 3.275 -0.684 1.854", "H -1.322 -4.108 0.478", "H -1.408 -3.966 -1.300", "H 0.172 -4.040 -0.479", "H -2.975 -0.615 0.182", "H -1.721 -0.116 1.346", "H -2.531 -1.683 1.544", "H 1.505 -3.014 1.726", "H -1.806 -1.139 -4.307", "H 0.135 0.024 -3.488", "H 0.150 -2.378 -3.630", "H 2.466 -3.698 0.661", "H 0.285 1.196 0.665", "H 1.072 2.732 1.175", "H -0.694 2.495 1.433", "H -0.493 4.759 -1.447", "H -1.146 4.540 0.217", "H 0.621 4.775 -0.032", "H 1.937 3.028 -1.062", "H 1.151 1.486 -1.560", "H 0.816 3.001 -2.471", "H -2.196 2.465 -0.450", "H -1.562 2.706 -2.118", "H -1.219 1.177 -1.237", "H 0.930 -0.356 4.121", "H -0.473 -2.866 2.425", "H 0.515 -1.038 2.744", "H 2.477 -0.406 2.359", "H 3.123 -1.646 1.711", "H 1.209 -1.178 0.458"], "intermediate 1": ["C 2.978 -1.441 0.976", "Si 1.728 -1.582 -0.429", "C 0.965 -3.265 -0.821", "O 2.912 -1.797 -1.781", "O 0.256 -1.245 0.754", "Si -0.084 -1.638 2.286", "O 1.275 -0.084 -1.150", "C -1.827 4.128 1.333", "N -1.551 2.690 1.010", "C -2.626 1.829 1.604", "C -0.224 2.296 1.584", "C -1.532 2.508 -0.478", "O -1.947 -1.194 -0.938", "O 1.698 -2.402 -4.102", "O -0.336 -0.611 -3.312", "H 4.022 -1.489 0.629", "H 2.841 -0.494 1.523", "H 2.833 -2.257 1.705", "H 0.071 -3.134 -1.453", "H 0.632 -3.770 0.099", "H 1.659 -3.931 -1.356", "H 3.459 -1.013 -1.930", "H 0.319 -3.033 2.632", "H -1.552 -1.530 2.523", "H 0.583 -0.742 3.275", "H 0.648 0.379 -0.577", "H -2.804 4.398 0.914", "H -1.833 4.245 2.423", "H -1.036 4.742 0.886", "H -2.406 0.783 1.365", "H -2.631 1.980 2.690", "H -3.589 2.126 1.171", "H -0.258 2.439 2.670", "H -0.041 1.242 1.345", "H 0.552 2.929 1.137", "H -0.718 3.115 -0.893", "H -1.373 1.447 -0.698", "H -2.498 2.836 -0.880", "H -1.526 -1.075 -1.812", "H -1.186 -1.212 -0.309", "H 1.508 -3.351 -4.066", "H 2.175 -2.202 -3.245", "H 0.208 -1.318 -3.723", "H 0.254 -0.304 -2.582"], "saddle 2": ["C 1.579 2.556 0.883", "Si 1.520 1.661 -0.760", "C 3.079 0.857 -1.408", "O 1.509 2.964 -1.914", "O 1.322 -0.275 0.438", "Si 2.039 -0.700 1.811", "O -0.024 1.105 -1.187", "C -1.823 -2.307 2.319", "N -2.558 -1.253 1.547", "C -4.005 -1.266 1.936", "C -2.434 -1.536 0.079", "C -1.970 0.093 1.852", "O 1.069 -2.110 -1.517", "O 1.741 1.986 -4.469", "O 0.149 -0.205 -3.616", "H 1.563 3.649 0.747", "H 0.726 2.272 1.517", "H 2.500 2.301 1.434", "H 2.832 0.030 -2.090", "H 3.682 0.439 -0.589", "H 3.693 1.583 -1.964", "H 0.740 3.550 -1.857", "H 2.032 -2.185 2.010", "H 1.388 -0.126 3.031", "H 3.476 -0.282 1.889", "H -0.233 0.370 -0.587", "H -1.915 -2.083 3.389", "H -2.271 -3.281 2.091", "H -0.770 -2.291 2.015", "H -4.079 -1.057 3.010", "H -4.527 -0.493 1.359", "H -4.418 -2.257 1.709", "H -2.898 -2.508 -0.127", "H -2.949 -0.741 -0.473", "H -1.371 -1.560 -0.184", "H -2.518 0.848 1.276", "H -2.074 0.281 2.927", "H -0.913 0.086 1.563", "H 0.845 -1.570 -2.298", "H 1.180 -1.444 -0.781", "H 2.686 1.826 -4.609", "H 1.684 2.388 -3.563", "H 0.760 0.419 -4.065", "H -0.042 0.268 -2.773"], "the products' complex": ["C 1.032 2.804 -1.083", "Si 2.018 1.638 -0.015", "C 3.422 0.835 -0.922", "O 1.029 0.436 0.541", "O -0.998 1.201 1.954", "Si -2.398 1.626 1.269", "O 2.663 2.471 1.273", "C -1.640 -2.959 -2.433", "N -0.895 -1.975 -1.583", "C 0.572 -2.287 -1.623", "C -1.121 -0.588 -2.108", "C -1.387 -2.061 -0.169", "O 1.575 -1.655 2.265", "O 0.619 2.986 3.031", "O -0.821 -0.899 3.549", "H 0.213 3.264 -0.506", "H 0.584 2.269 -1.937", "H 1.667 3.613 -1.478", "H 3.044 0.268 -1.788", "H 4.136 1.588 -1.293", "H 3.967 0.137 -0.267", "H 0.202 0.724 1.057", "H -2.966 2.876 1.866", "H -2.268 1.884 -0.197", "H -3.447 0.571 1.420", "H 1.994 2.756 1.946", "H -1.464 -3.965 -2.035", "H -1.268 -2.884 -3.461", "H -2.708 -2.713 -2.393", "H 0.722 -3.301 -1.234", "H 0.911 -2.223 -2.664", "H 1.097 -1.554 -1.003", "H -0.565 0.114 -1.479", "H -2.195 -0.371 -2.067", "H -0.760 -0.546 -3.142", "H -0.832 -1.339 0.437", "H -2.458 -1.827 -0.159", "H -1.214 -3.080 0.197", "H 0.758 -1.508 2.792", "H 1.512 -0.943 1.587", "H 0.218 3.862 2.931", "H -0.054 2.342 2.648", "H -1.558 -1.488 3.330", "H -0.939 -0.100 2.949"]}, "run_times": ["search by a learned potential (OrbMol-v2) plus a model of solvation (44 atoms): 1,453 s on 32 vCPUs (AMD EPYC).", "convergence of saddles, with the descents to their ends, by B3LYP-D4 in C-PCM water, in PySCF, 2 runs (44 atoms): 1,777 to 2,528 s each on 16 vCPUs (AMD EPYC).", "relaxation of the lowest candidates by B3LYP-D4 in C-PCM water, in PySCF, 4 runs (44 atoms): 445 to 1,646 s each on 16 vCPUs (Intel Xeon).", "vibrations by B3LYP-D4 in C-PCM water, in PySCF, 10 runs (44 atoms): 1,015 to 1,837 s each on 32 vCPUs (AMD EPYC, Intel Xeon).", "search by a learned potential (OrbMol-v2) plus a model of solvation, 3 runs (13 to 28 atoms): 90 to 2,044 s each on 16 vCPUs (AMD EPYC, Intel Xeon).", "relaxation of the lowest candidates by B3LYP-D4 in C-PCM water, in PySCF, 4 runs (3 to 16 atoms): 17 to 162 s each on 4 vCPUs (AMD EPYC).", "vibrations by B3LYP-D4 in C-PCM water, in PySCF, 2 runs (16 to 28 atoms): 156 to 659 s each on 16 vCPUs (AMD EPYC).", "relaxation of the lowest candidates by B3LYP-D4 in C-PCM water, in PySCF (28 atoms): 419 s on 8 vCPUs (AMD EPYC).", "search by a learned potential (OrbMol-v2) plus a model of solvation, 2 runs (3 to 6 atoms): 10 to 18 s each on 4 vCPUs (AMD EPYC).", "vibrations by B3LYP-D4 in C-PCM water, in PySCF, 3 runs (3 to 13 atoms): 7 to 189 s each on 4 vCPUs (AMD EPYC).", "def2-TZVPD single points in PySCF, in four functionals in SMD water, and in ωB97M-V also in C-PCM and a vacuum, 5 runs (44 atoms): 2,292 to 2,379 s each on 8 vCPUs (AMD EPYC).", "def2-TZVPD single points in PySCF, in four functionals in SMD water, and in ωB97M-V also in C-PCM and a vacuum, 5 runs (3 to 28 atoms): 18 to 758 s each on 4 vCPUs (AMD EPYC)."]}